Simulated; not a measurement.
{"formula": "K2NiRh3F12", "space_group": "R-3m", "property": "plasma frequency and Fermi velocity", "method": {"name": "r²SCAN+U (U = 2.4 eV on Ni)", "program": "The DFT code and BoltzTraP2 26.3.1", "known_error": "In our tests on 28 metals, its plasma frequencies missed the measured ones by 13% in the median and were mostly too high, most of all in the magnets Fe and FeSn, at 1.7 and 2.6 times the measured."}, "notes": ["BoltzTraP2 interpolated the bands from 231 irreducible k-points. The sums over the Fermi surface are at 300 K, without spin–orbit coupling. The plasma frequency is Drude's, unscreened. All electrons are taken to have one mean free path λ, which isn't calculated. Correlations that make electrons heavier are left out.", "These figures depend on the U, and this method can leave a real Mott insulator metallic.", "These are the figures of the magnetic order that is given, and can change much with that order.", "The remaining notes are on the crystal's structure and ground state.", "r²SCAN+U can choose the wrong magnetic order, or give one to a crystal that really has none."], "caution": "Some of these results are doubtful; see the notes after them.", "structure": {"cell": {"a": 7.422, "c": 17.764}, "sites": [["K", "6c", 0, 0, 0.3363], ["Ni", "3a", 0, 0, 0], ["Rh", "9d", 0.5, 0, 0.5], ["F", "18h", 0.1323, 0.8677, 0.9423], ["F", "18h", 0.1309, 0.8691, 0.1986]], "relaxed_in": "r²SCAN+U (U = 2.4 eV on Ni)", "starting_structure": "a calculated one from the Alexandria database"}, "values": {"plasma_frequency_eV": 0.73, "rms_fermi_velocity_1e5_m_per_s": 1.04, "resistivity_times_mean_free_path_1e-16_ohm_m2": 116, "lowest_plasma_frequency_eV": 0.01, "highest_plasma_frequency_eV": 0.89, "resistivity_times_mean_free_path_along_best_axis_1e-16_ohm_m2": 77.3, "resistivity_times_mean_free_path_along_worst_axis_1e-16_ohm_m2": null, "spin_polarisation_of_current_percent": -100}, "ground_state": {"method": "r²SCAN+U", "program": "dft", "energy_above_hull_meV_per_atom": 60, "magnetic_order": "ferromagnetic"}, "notes_on_the_results": {"notes": ["The plasma frequency is 0.89 eV in the ab plane and 0.01 along c, with a root mean square of 0.73.", "The resistivity times λ is 77.3 × 10⁻¹⁶ Ω m² in the ab plane and over 100000 along c, with a harmonic mean of 116. A product of over 999 isn't given as a value, since it is only rough, and the k-mesh's noise can make it far too low.", "The mean plasma frequency is 0.00 eV for the majority spin and 0.73 eV for the minority spin, which add in squares. In these sums the two spins have 0.00 and 0.29 states per eV and atom. With one relaxation time, the current's spin polarisation is 100%, in favour of the minority spin.", "A plasma frequency under 0.2 eV may be mostly the k-mesh's noise.", "The remaining notes are on the crystal's structure and ground state.", "The ground state's Fermi level lies about 0.1 eV above a gap of about 1.0 eV, with 1 electron between them for every 18 atoms.", "The crystal comes out as a metal with its U, which suits insulators: a U favours moments, and an order of charges or orbitals that would open a gap can be missed."]}, "run_times": {"this_property": ["r²SCAN+U single point with band energies, 5 runs (18 atoms, 400 k-points, spin-polarised): from 29 s (bands at 44 k-points) to 1.9 min (bands at 320 k-points) on 16 vCPUs (Intel Xeon), summing to 6.1 min.", "BoltzTraP2, band interpolation and Boltzmann transport, 3 runs (18 atoms, 2 bands): from 2 s (44 irreducible k-points) to 2 s (231 irreducible k-points) on 4 vCPUs (Intel Xeon), summing to 6 s.", "Together these used 98 vCPU-minutes."]}}